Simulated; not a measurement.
{"formula": "Mn2FeNi", "space_group": "I-4m2", "property": "magnetic ground state among collinear orders", "method": {"name": "r²SCAN", "program": "dft", "known_error": "On metals of V to Ni other than oxides and halides in our tests, it told rightly whether a magnet has a net moment or is an antiferromagnet in 82 of 96, made strong magnets' net moments 14% too large on average, and gave moments to 13 of 22 that have no magnetic order. Its competing phases and elements may have used any of our builds. Put on one zero, their energies agreed within 0.13 meV per atom in nine of ten, but about one magnetic run in fifty ended in another state."}, "notes": ["The moments are spins alone, and a site's is that within a sphere whose radius is about 0.4 of its atom's shortest bond.", "A label such as Mn1 counts that element's sites, in the structure's order.", "Moments that are too large can reverse the polarisation's sign, as they do in iron.", "r²SCAN puts the magnetic metals Cr, Fe and Co too low in energy beside many of their compounds, so one that has been made can seem unstable, most of all where that element is among its competing phases.", "In our tests r²SCAN made most magnetic metals' net moments too large, a few by over half. A weak moment can be several times too large, and even a large one may not be real.", "r²SCAN's large moments on Mn made several metals' volumes over 5% too large in our tests."], "caution": "Some of these results are doubtful; see the notes after them.", "structure": {"cell": {"a": 3.615, "c": 7.462}, "sites": [["Mn", "2a", 0, 0, 0], ["Mn", "2c", 0, 0.5, 0.25], ["Fe", "2b", 0, 0, 0.5], ["Ni", "2d", 0, 0.5, 0.75]], "relaxed_in": "r²SCAN", "starting_structure": "a calculated one from the Alexandria database"}, "values": {"magnetic_order": "ferrimagnetic", "kind_of_order_is_decided_in_this_method": true, "net_moment_μB_per_formula_unit": 2.81, "magnetisation_T": 0.67, "site_moments_μB": {"Mn1": 3.33, "Mn2": -3.5, "Fe": 2.66, "Ni": 0.46}, "spin_polarisation_at_fermi_level_percent": -38, "list_of_orders": [{"order": "the ground state's order (spins opposed in none of the Fe–Mn1 pairs at 2.56 Å and all of the Mn1–Mn2 pairs at 2.60 Å)", "energy_meV_per_magnetic_atom": -218}, {"order": "spins opposed in all of the Fe–Mn1 pairs at 2.56 Å and all of the Mn1–Mn2 pairs at 2.60 Å", "energy_meV_per_magnetic_atom": -155}, {"order": "spins opposed in none of the Fe–Mn1 pairs at 2.56 Å and half of the Mn1–Mn2 pairs at 2.60 Å", "energy_meV_per_magnetic_atom": -115}, {"order": "Fe opposed to Mn (spins opposed in all of the Fe–Mn1 pairs at 2.56 Å and none of the Mn1–Mn2 pairs at 2.60 Å)", "energy_meV_per_magnetic_atom": -0.8}, {"order": "parallel spins", "energy_meV_per_magnetic_atom": 0}]}, "ground_state": {"method": "r²SCAN", "program": "dft", "energy_above_hull_meV_per_atom": 88}, "notes_on_the_results": {"notes": ["By their coarse meshes of k-points, the list's energies can be several meV off.", "The polarisation is averaged over about 0.1 eV, and is negative since it favours the minority spin.", "Spins are parallel out to 2.56 Å, and opposed in all of the Fe–Mn2 pairs at 2.60 Å and in all of the Mn1–Mn2 pairs at 2.60 Å.", "This is the lowest state found from 19 collinear starts. The list's distances and energies, per Mn or Fe atom, are from rougher runs with fewer k-points, on one structure close to the final one. With the two compared states relaxed and with the full k-points, this state lies 192 meV per Mn or Fe atom below parallel spins. The list leaves out further states, from −15.2 up."]}}